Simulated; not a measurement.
{"formula": "Na3AlF6", "space_group": "P2_1/c", "property": "relaxed structure and ground state", "method": {"name": "optB86b-vdW", "program": "VASP 6.6.1", "in_general": "The crystal is relaxed with density functional theory in VASP, a plane-wave PAW code, using optB86b-vdW, a nonlocal van der Waals functional, with spin. DFT starts from a learned potential's guess (PET-MAD or PET-OMat) where that lies near the starting structure, and from the starting structure too where the guess goes far. A few collinear magnetic orders are tried wherever a moment survives, and the relaxation keeps the starting symmetry unless such an order lowers it. All this is at 0 K, for perfectly ordered crystals, without zero-point energy, spin–orbit coupling or a Hubbard U. VASP gives the energies, forces and stresses, and our own optimiser moves the atoms and the cell, with the stress corrected for the finite cutoff."}, "structure": {"cell": {"a": 5.407, "b": 5.632, "c": 9.454, "beta": 124.6}, "sites": [["Na", "2a", 0, 0, 0], ["Na", "4e", 0.23, 0.0575, 0.7471], ["Al", "2d", 0.5, 0, 0.5], ["F", "4e", 0.1759, 0.1745, 0.4507], ["F", "4e", 0.2699, 0.7299, 0.4338], ["F", "4e", 0.3898, 0.0474, 0.2799]], "relaxed_in": "optB86b-vdW", "starting_structure": "a measured one from the Crystallography Open Database", "before_relaxation": {"space_group": "P2_1/c", "cell": {"a": 5.405, "b": 5.593, "c": 9.448, "beta": 124.71}, "sites": [["Na", "2a", 0, 0, 0], ["Na", "4e", 0.2344, 0.052, 0.7482], ["Al", "2d", 0.5, 0, 0.5], ["F", "4e", 0.1785, 0.1765, 0.453], ["F", "4e", 0.2715, 0.7285, 0.4362], ["F", "4e", 0.3848, 0.0436, 0.2818]]}}, "values": {"volume_Å3_per_atom": 11.85, "density_g_per_cm3": 2.94, "formation_energy_eV_per_atom": -3.272, "band_gap_eV": 6.98, "least_direct_gap_eV": 7.04, "magnetic_order": "none"}, "measured": ["Measured at an unlisted temperature: a = 5.405 Å, b = 5.593 Å, c = 9.448 Å and β = 124.71° (Ross et al., Journal of Solid State Chemistry, 2003; COD 9012281). The relaxed volume is 0.9% larger. In the measured cell, the relaxed fractional coordinates put every atom within 0.05 Å of its measured place."], "notes_on_the_results": {"notes": ["Relaxed Na₃AlF₆: space group P2_1/c, 20 atoms in the primitive cell, 11.85 Å³ per atom, 2.94 g/cm³", "Neighbours: Na1 has 6 F (2 at 2.23, 2 at 2.28 and 2 at 2.29 Å) [NaF₆ octahedron, angles 86 to 94°]. Na2 has 8 F at 2.29 to 2.84 Å [1 more F at 3.27 Å]. Al has 6 F (2 at 1.82, 2 at 1.83 and 2 at 1.84 Å) [AlF₆ octahedron]. F1 has 1 Al at 1.82 Å and 4 Na at 2.23 to 2.73 Å. F2 has 1 Al at 1.84 Å and 4 Na (3 at 2.29 to 2.53 and 1 at 2.84 Å). F3 has 1 Al at 1.83 Å and 3 Na (1 at 2.28, 1 at 2.29 and 1 at 2.34 Å). The shortest Na–Na distance is 3.15 Å and Na–Al 3.18 Å.", "Formation energy: −3.272 eV per atom, from bcc Na (space group Im-3m), fcc Al (space group Fm-3m) and F₂ molecules.", "Magnetism: no moments survive from a start with parallel spins.", "Band gap (optB86b-vdW): 6.98 eV, indirect, from the zone-boundary point k = (0.5, 0, 0) to Γ. The least direct gap is 7.04 eV, at Γ. Here k is in the reciprocal axes of the conventional cell."]}, "run_times": {"this_calculation": ["VASP, optB86b-vdW single point, 2 runs (20 atoms): 46 s (24 k-points, spin-polarised, light settings) and 69 s (90 k-points) on 32 vCPUs (Intel Xeon).", "The learned potential PET-OMat, finite-difference Hessian to precondition DFT's relaxation (20 atoms): 10 s on 4 vCPUs (AMD EPYC).", "VASP, optB86b-vdW relaxation (20 atoms, 24 k-points, 3 steps): 72 s on 32 vCPUs (Intel Xeon).", "VASP, optB86b-vdW single point with band energies (20 atoms, 36 k-points, bands at 126 k-points): 2.3 min on 32 vCPUs (AMD EPYC).", "Together these used 2.9 vCPU-hours."]}}